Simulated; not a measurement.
{"material": "amorphous Si₆₈Y₂₄Sr₈ oxide", "nominal_atomic_percent": {"O": 64.29, "Si": 24.29, "Sr": 2.86, "Y": 8.57}, "how_its_cells_were_made": "The learned potential PET-MAD-S 1.6 cooled 6 melts of about 98 atoms (starting temperature 3900 to 4500 K) at 85 to 99 K/ps, with its pressure corrected to DFT's, to 45% of their starting temperature, and then to 300 K in a few ps. VASP, in r²SCAN+rVV10 without spin, then relaxed each glass's atoms and volume at 0 K. Springs kept the hot anions from pairing. So fast a quench leaves more disorder than a real glass has, and the composition may really crystallise or unmix.", "cell": "Number 3 of 6. One cell's values scatter about the glass's.", "atoms_in_the_cell": {"O": 65, "Si": 24, "Sr": 2, "Y": 10}, "structure": {"method": "A learned potential's quench, last relaxed in r²SCAN+rVV10 by our DFT code.", "cubic_cell_side_angstrom": 11.129, "positions_angstrom": {"O": [[8.5, 10.64, 7.99], [0.94, 3.12, 1.26], [6.72, 9.47, 10.48], [0.38, 2.88, 9.44], [7.42, 6.33, 3.03], [0.21, 6.8, 8.32], [9.98, 0.02, 4.37], [5.27, 6.88, 9.86], [2.57, 3.91, 10.54], [4.85, 6.8, 6.18], [9.92, 8.71, 3.45], [1.92, 4.82, 8.16], [2.51, 10.55, 8.01], [2.36, 7.09, 6.81], [4.36, 8.81, 7.58], [4.57, 0.14, 6.55], [8.98, 5.96, 0.09], [2.84, 10.31, 2.56], [9.64, 5.0, 2.52], [9.05, 8.64, 0.6], [6.24, 9.2, 2.91], [6.03, 2.28, 8.17], [8.69, 7.41, 8.98], [8.69, 2.21, 6.53], [6.09, 5.04, 5.2], [8.89, 2.83, 9.07], [10.1, 0.97, 10.41], [7.58, 4.48, 7.69], [5.5, 0.66, 3.03], [9.81, 3.47, 0.28], [3.64, 8.69, 5.01], [2.57, 7.12, 9.42], [5.06, 11.11, 0.57], [5.98, 2.42, 5.47], [1.17, 1.07, 2.75], [2.53, 2.25, 8.41], [2.69, 1.74, 5.21], [7.93, 0.2, 2.6], [3.99, 9.08, 10.51], [7.88, 3.83, 4.0], [7.56, 4.07, 1.23], [9.08, 6.04, 5.06], [3.57, 4.34, 5.62], [10.13, 4.32, 7.21], [6.99, 10.63, 4.98], [0.7, 5.6, 0.16], [0.99, 9.58, 4.66], [5.2, 3.52, 3.24], [4.24, 6.52, 3.1], [3.44, 6.99, 0.7], [3.44, 1.64, 1.87], [10.6, 9.63, 9.06], [5.22, 5.1, 0.95], [5.07, 10.89, 9.03], [5.68, 2.39, 0.74], [0.78, 3.4, 3.84], [1.84, 0.23, 0.19], [2.72, 4.82, 1.88], [10.0, 9.2, 6.24], [11.01, 0.35, 7.3], [6.35, 4.2, 10.02], [4.99, 4.56, 7.69], [0.33, 8.26, 1.27], [9.92, 2.0, 2.64], [10.21, 10.62, 1.74]], "Si": [[1.64, 4.44, 0.65], [8.52, 5.34, 3.71], [4.82, 5.18, 6.18], [6.32, 3.58, 4.39], [1.77, 6.45, 8.19], [2.27, 0.42, 1.7], [4.02, 5.83, 1.68], [6.17, 3.89, 0.48], [10.53, 9.62, 4.71], [5.24, 10.12, 10.46], [9.05, 4.67, 1.04], [10.05, 2.55, 10.14], [8.85, 3.42, 7.55], [1.87, 3.52, 9.13], [10.13, 8.98, 1.81], [4.08, 10.39, 7.84], [6.65, 10.66, 3.42], [6.27, 3.83, 8.46], [10.04, 10.23, 7.59], [5.0, 1.21, 1.59], [9.49, 0.45, 2.85], [0.34, 2.49, 2.61], [3.88, 7.48, 10.32], [3.7, 7.92, 6.41]], "Sr": [[2.14, 8.04, 2.85], [11.11, 2.3, 5.86]], "Y": [[4.06, 2.34, 6.82], [7.29, 7.25, 10.54], [9.47, 6.43, 7.15], [7.03, 0.77, 6.69], [2.86, 10.77, 4.74], [10.65, 7.25, 10.46], [8.79, 10.36, 10.24], [5.98, 7.42, 4.04], [1.11, 0.39, 9.29], [3.08, 3.28, 3.71]]}}, "density": {"method": "The volume that VASP's r²SCAN+rVV10 gave after the learned potential's quench.", "known_error": "It was 4% from the measured density (root mean square) in 45 oxide glasses and dense films.", "g_per_cm3": 3.35}, "thermal_conductivity": {"method": "Calculated by the harmonic theory of Allen and Feldman, in r²SCAN+rVV10 without spin, by our plane-wave PAW DFT code. That relaxed the cell's atoms again at its volume, to 0.003 eV/Å, and found its force constants by perturbation theory, at 500 eV and Γ. They were interpolated to 4×4×4 wavevectors, with the long-ranged forces of the Born charges. A mode's diffusivity sums its couplings to the others by the heat flux, and we gave that sum's delta function a Gaussian's standard deviation of 1.3 meV, which is four spacings of the lower half of the modes. The modes have Bose–Einstein statistics, and the structure is frozen at every temperature. Anharmonicity, the long free paths of sound waves, any electrons' heat and a film's interfaces are left out.", "known_error": "It usually reads low, and it failed its check on films. For about 55 bulk oxide glasses at room temperature, it gave a median 0.8 of the measured value, and 0.65 to 1.1 for eight in ten. About a quarter of those were measured as diffusivities, which we multiplied by our own heat capacities. For 19 oxide and nitride films the median was 0.8 too, but that range was 0.5 to 1.6, and it predicted the changes between one laboratory's films no better than assuming none. In–Zn and In–Ga–Zn oxides read 0.45 to 0.75, and no oxide of Hf or Zr could be checked. Other temperatures are nearly unchecked, and the cold values can be much lower still, as Si₃N₄'s was at 100 K.", "cautions": ["Some of these results are doubtful; see the notes after them."], "at_300_k_w_per_m_k": 0.734, "along_x_y_and_z_at_300_k_w_per_m_k": [0.738, 0.702, 0.761], "by_temperature_w_per_m_k": {"100 K": 0.402, "150 K": 0.534, "200 K": 0.623, "250 K": 0.686, "300 K": 0.734, "400 K": 0.799, "500 K": 0.84, "600 K": 0.866}, "notes_on_the_results": {"cautions": ["In this cell, some interpolated modes away from Γ are imaginary, and are left out."]}}, "dielectric_response": {"method": "Perturbation theory in r²SCAN+rVV10 by our DFT code, on a shifted 2×2×2 mesh, with the ions' part from the harmonic modes at Γ. One soft mode can dominate that part in a cell.", "known_error": "These weren't themselves checked against measurements. In 356 oxide cells both constants were a median 2% above those of a method in VASP, whose static constant erred by about 25% against measured oxides. That one was 1.6 to 1.8 times too high for five of nine films with much La or Zr, and only 0.4 to 0.6 of the four highest measured constants, those of Nb₂O₅, SrTa₂O₆, LaLuO₃ and a bismuth borate.", "electronic_dielectric_constant": 2.74, "static_dielectric_constant": 8.5, "mean_born_charges_e": {"O": -1.83, "Si": 3.25, "Sr": 2.5, "Y": 3.58}}, "run_times": ["r²SCAN+rVV10 relaxation, perturbation theory with a field and Allen–Feldman sums in our DFT code (101 atoms): 473 s on 16 vCPUs (AMD EPYC)."]}